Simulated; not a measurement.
{"formula": "La3CuSnS7", "space_group": "P6_3", "property": "Mössbauer parameters", "of": {"nucleus": "119Sn"}, "method": {"name": "r²SCAN", "program": "dft", "known_error": "In our tests its isomer shifts missed 27 measured ones by 0.12 mm/s on average, and its splittings were typically a quarter off, and too large for tin(II)."}, "notes": ["The parameters are for atoms at rest. Velocities are for the γ ray of 23.87 keV. The splitting has the sign of eQVzz, for the excited level's tabulated quadrupole moment Q of −132 mb (Stone, IAEA, INDC(NDS)-0833, 2021).", "The isomer shift is against CaSnO₃ or SnO₂, from the density at the nucleus by a straight line that is fitted to the measured shifts of 27 sites. How well it ranks similar crystals hasn't been tested.", "Spin–orbit coupling is left out, which can move the gradients at and beside Sn. In our tests it moved some heavy elements' by next to nothing, and Bi's in Bi₂Se₃ by over half.", "The remaining notes are on the crystal's structure and ground state.", "r²SCAN puts Cu's and Ag's filled d levels too high, so such a compound's gap is typically 0.6 to 1.1 eV too narrow, and can close."], "values": {"sites": {"Sn": {"isomer_shift_mm_per_s": 1.32, "quadrupole_splitting_mm_per_s": 0.27, "Vzz_1e21_V_per_m2": -3.29, "asymmetry": 0, "Vzz_axis": "along c (towards a neighbouring S)"}}}, "structure": {"cell": {"a": 10.334, "c": 6.137}, "sites": [["La", "6c", 0.1352, 0.3569, 0], ["Cu", "2a", 0, 0, 0.0492], ["Sn", "2b", "1/3", "2/3", 0.4246], ["S", "2b", "1/3", "2/3", 0.8091], ["S", "6c", 0.0917, 0.5743, 0.2602], ["S", "6c", 0.0962, 0.2489, 0.5345]], "relaxed_in": "r²SCAN", "starting_structure": "a calculated one from the Materials Project"}, "ground_state": {"method": "r²SCAN", "program": "dft", "energy_above_hull_meV_per_atom": 0, "magnetic_order": "none"}, "notes_on_the_results": {"notes": ["By Löwdin's projections, Sn's valence shell holds 1.15 s and 1.99 p electrons, of which the p orbital along the axis of Vzz holds 0.67 electrons, and the two across it 0.66 each on average. These counts move charge from anions to cations, so they compare only between sites with like neighbours, and to about 0.03 electron. In our tests an imbalance of under 0.2 electron followed the gradient poorly. In a few test crystals an s electron was worth about +3.6 mm/s of shift, and a p electron −0.4."]}, "run_times": {"this_property": ["r²SCAN single point with electric field gradients (24 atoms, 96 k-points): 17 s on 16 vCPUs (AMD EPYC).", "r²SCAN single point (24 atoms, 96 k-points): 23 s on 16 vCPUs (AMD EPYC).", "Together these used 11 vCPU-minutes."]}}